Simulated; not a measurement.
{"formula": "Ra2FeSbO6", "space_group": "Fm-3m", "property": "magnetic ground state among collinear orders", "method": {"name": "r²SCAN+U (U = 2.5 eV on Fe)", "program": "dft", "known_error": "On oxides and halides with a U in our tests, it told rightly whether a magnet has a net moment or is an antiferromagnet in 158 of 184, missed measured ordered moments by 0.3 μB on average, and gave an order to 10 of 11 that really have none."}, "notes": ["The moments are spins alone, and a site's is that within a sphere whose radius is about 0.4 of its atom's shortest bond.", "The values with spin–orbit coupling rest on a further run, with no atom moved and the spins started along c. All the others leave it out.", "Nearly all the compounds of Ra from which the hull is built are copies of like elements' compounds, so a missing competing phase is likelier than usual.", "In our tests on oxides, the gap in r²SCAN with a U missed measured ones by 0.5 eV on average, and was about as often too wide as too narrow."], "caution": "Some of these results are doubtful; see the notes after them.", "values": {"magnetic_order": "antiferromagnetic", "kind_of_order_is_decided_in_this_method": true, "net_moment_μB_per_formula_unit": 0.0, "site_moments_μB": {"Fe": [4.03, -4.03], "O": [0.07, -0.07]}, "with_spin_orbit": {"sizes_of_spin_moments_μB": {"Fe": 4.03}}, "without_it_on_the_same_k_points": {"sizes_of_spin_moments_μB": {"Fe": 4.03}}, "list_of_orders": [{"order": "the ground state's order (spins opposed in 2/3 of the Fe–Fe pairs at 5.82 Å)", "energy_meV_per_magnetic_atom": -46}, {"order": "spins opposed in half of the Fe–Fe pairs at 5.82 Å", "energy_meV_per_magnetic_atom": -33}, {"order": "parallel spins", "energy_meV_per_magnetic_atom": 0}, {"order": "no moments", "energy_meV_per_magnetic_atom": 3361}]}, "structure": {"cell": {"a": 8.227}, "sites": [["Ra", "8c", 0.25, 0.25, 0.25], ["Fe", "4a", 0, 0, 0], ["Sb", "4b", 0.5, 0.5, 0.5], ["O", "24e", 0.2539, 0, 0]], "relaxed_in": "r²SCAN+U (U = 2.5 eV on Fe)", "starting_structure": "a guess, made by putting other elements into another crystal's structure, with its cell estimated from like compounds, by learned potentials and a fit to DFT's volumes"}, "ground_state": {"method": "r²SCAN+U", "program": "dft", "energy_above_hull_meV_per_atom": 0}, "notes_on_the_results": {"notes": ["By their coarse meshes of k-points, the list's energies can be several meV off.", "Spins are opposed in 2/3 of the Fe–Fe pairs at 5.82 Å and in none at 8.23 Å. The spins form alternating (100) layers, 4.1 Å apart.", "This is the lowest state found from four collinear starts. The list's distances and energies, per Fe, are from rougher runs with fewer k-points, on the structure relaxed from parallel spins. With the two compared states relaxed and with the full k-points, this state lies 46 meV per Fe below parallel spins. In the list, the state at +3361 is a metal."]}}